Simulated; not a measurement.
{"formula": "LaTaON2", "space_group": "Fmmm", "property": "phonon spectrum", "method": {"name": "harmonic phonons by finite displacements in r²SCAN", "program": "Our DFT code for the forces and phonopy 4.13 for the interpolation, with our own scripts for the force constants and sums", "known_error": "In our tests of r²SCAN, 11 of 136 crystals with a measured structure had an imaginary mode, and in 7 crystals whose lowest mode was at 20i to 73i cm⁻¹, VASP's lay within 9 cm⁻¹ of it."}, "notes": ["The force constants are from frozen waves at 5 distinct wavevectors, on a superlattice that is at least 11 Å across.", "The LO–TO splitting is from Born charges and ε∞ found by perturbation theory in our DFT code with r²SCAN.", "The zone's boundary is listed only where a wave doubles the cell.", "The dispersion's lines are in the reciprocal axes of the conventional cell, and run from Γ up to the wave that doubles the primitive cell. A point with * is interpolated, which is least sure for the lowest branches, and can make a real mode imaginary. At ζ = 0 the longitudinal modes have their shift for that direction.", "A negative frequency is an imaginary one.", "Wavevectors q are in the reciprocal axes of the conventional cell.", "The values leave out spin–orbit coupling."], "caution": "Some of these results are doubtful; see the notes after them.", "structure": {"cell": {"a": 7.911, "b": 8.031, "c": 8.268}, "sites": [["La", "8i", 0, 0, 0.2459], ["Ta", "8e", 0.25, 0.25, 0], ["O", "8h", 0, 0.3103, 0], ["N", "8f", 0.25, 0.25, 0.25], ["N", "8g", 0.1901, 0, 0]], "relaxed_in": "r²SCAN", "starting_structure": "a calculated one from the Materials Project"}, "values": {"has_imaginary_modes": true, "most_imaginary_frequency_cm-1": -206, "most_imaginary_at": "Γ", "highest_frequency_cm-1": 920, "optical_frequencies_at_gamma_cm-1": [-206, -131, -58, -50, 86, 132, 139, 141, 146, 147, 167, 229, 231, 231, 256, 280, 312, 340, 446, 478, 507, 558, 574, 587, 595, 612, 910], "frequencies_at_zone_boundary_cm-1": {"q = (1, 0, 0)": [-138, -83, 77, 83, 85, 94, 103, 103, 151, 159, 167, 187, 202, 220, 235, 302, 333, 338, 341, 373, 380, 399, 492, 517, 552, 559, 571, 603, 757, 899], "q = (0, 0, 1)": [-58, 11, 60, 71, 84, 100, 102, 104, 139, 165, 175, 190, 222, 261, 262, 316, 318, 331, 331, 371, 380, 416, 511, 512, 516, 525, 562, 623, 848, 853], "q = (0, 1, 0)": [-31, -27, 78, 88, 90, 96, 97, 100, 143, 147, 157, 174, 207, 221, 239, 326, 341, 369, 383, 401, 416, 421, 473, 482, 509, 547, 552, 627, 829, 868], "q = (1/2, 1/2, 1/2)": [67, 74, 85, 85, 92, 93, 148, 152, 165, 172, 191, 197, 208, 212, 236, 236, 284, 293, 381, 388, 395, 444, 495, 519, 579, 584, 600, 601, 836, 838]}, "dispersion_cm-1": {"(ζ, 0, 0)": {"ζ = 0": [-206, -131, -50, 0, 0, 0, 86, 125, 132, 141, 146, 147, 167, 215, 229, 231, 234, 280, 312, 340, 446, 472, 478, 507, 558, 587, 595, 612, 679, 910], "ζ = 1/2*": [-148, -75, 85, 87, 97, 105, 105, 129, 138, 147, 158, 184, 187, 200, 234, 256, 266, 310, 335, 335, 433, 452, 489, 536, 552, 593, 602, 621, 728, 920], "ζ = 1": [-138, -83, 77, 83, 85, 94, 103, 103, 151, 159, 167, 187, 202, 220, 235, 302, 333, 338, 341, 373, 380, 399, 492, 517, 552, 559, 571, 603, 757, 899]}, "(0, ζ, 0)": {"ζ = 0": [-131, -58, -50, 0, 0, 0, 86, 124, 139, 141, 146, 147, 167, 226, 229, 231, 256, 277, 312, 340, 446, 448, 478, 507, 574, 587, 595, 612, 728, 910], "ζ = 1/2*": [-73, 49, 57, 90, 91, 104, 107, 116, 130, 137, 151, 176, 181, 203, 234, 266, 290, 308, 332, 356, 452, 461, 475, 484, 546, 566, 581, 616, 783, 886], "ζ = 1": [-31, -27, 78, 88, 90, 96, 97, 100, 143, 147, 157, 174, 207, 221, 239, 326, 341, 369, 383, 401, 416, 421, 473, 482, 509, 547, 552, 627, 829, 868]}, "(0, 0, ζ)": {"ζ = 0": [-206, -58, -50, 0, 0, 0, 86, 132, 135, 139, 141, 146, 147, 229, 231, 231, 256, 280, 312, 333, 446, 478, 495, 507, 558, 574, 587, 612, 748, 910], "ζ = 1/2*": [-117, 38, 80, 86, 96, 102, 117, 127, 127, 145, 146, 157, 165, 209, 262, 262, 285, 297, 306, 328, 415, 482, 497, 507, 546, 565, 569, 617, 803, 872], "ζ = 1": [-58, 11, 60, 71, 84, 100, 102, 104, 139, 165, 175, 190, 222, 261, 262, 316, 318, 331, 331, 371, 380, 416, 511, 512, 516, 525, 562, 623, 848, 853]}}, "density_of_states": {"bin_width_cm-1": 50, "percent_of_modes": [2, 15, 10, 11, 9, 8, 6, 5, 4, 5, 5, 9, 3, 0, 0, 1, 2, 3, 0], "percent_imaginary": 2.1}, "mean_frequency_cm-1": null, "zero_point_energy_meV_per_atom": null, "vibrational_entropy_J_per_K_mol_atoms": null, "isochoric_heat_capacity_J_per_K_mol_atoms": null}, "ground_state": {"method": "r²SCAN", "program": "our DFT code", "energy_above_hull_meV_per_atom": 50, "magnetic_order": "none"}, "notes_on_the_results": {"notes": ["There are imaginary modes at 4 of the 5 wavevectors that were calculated. The lowest calculated mode is 206i cm⁻¹ at Γ. It has 66% of its kinetic energy on N, 23% on Ta and 11% on O, and moves the atoms mostly along b. N moves furthest. So the crystal would distort at 0 K, unless zero-point motion prevents it. Heat can make such a structure stable, which harmonic phonons can't show.", "The optical frequencies at Γ are without the shift of the longitudinal modes, which takes none above the highest.", "The sums over the modes don't count as values, since they need every mode to be real. With every imaginary mode, which is 2.1% of all, taken as a real one of the same size, the sums over the zone give a mean frequency of 316 cm⁻¹, a zero-point energy of 58.8 meV per atom, and at 298 K an entropy of 24.5 and a heat capacity of 19.9 J/(K·mol of atoms). The lowest gap in the spectrum runs from 627 to 679 cm⁻¹.", "The remaining notes are on the crystal's structure and ground state.", "The crystal's relaxation began in space group C2/m with 10 atoms in the primitive cell, and ended within 0.03 Å of the higher symmetry of space group Fmmm.", "The crystal lies 50 meV per atom above another structure of this formula, one from OQMD in space group P1.", "At its size, the gap in r²SCAN is typically 20 to 40% too narrow, by our tests, and can be under half the real one."]}, "run_times": {"this_property": ["Our DFT code, r²SCAN single point, 13 runs (10 atoms, 6×6×6 k-mesh): 16 to 35 s each on 4 vCPUs (AMD EPYC), summing to 6.9 min.", "Our DFT code, r²SCAN single point, 33 runs (20 atoms, 108 k-points): 15 to 31 s each on 16 vCPUs (AMD EPYC), summing to 10 min.", "Our DFT code, r²SCAN DFPT permittivity and Born charges with their ground state (10 atoms, 192 k-points, 9×9×9 k-mesh for the density and further k-points of its own for the field's response): 1.8 min on 16 vCPUs (AMD EPYC).", "phonopy, phonon spectrum and thermal properties from given force constants (10 atoms): 4 s on 4 vCPUs (AMD EPYC).", "phonopy, phonon density of states from given force constants (10 atoms): 3 s on 4 vCPUs (AMD EPYC).", "phonopy, phonon dispersion from given force constants (10 atoms): 2 s on 4 vCPUs (AMD EPYC).", "Together these used 3.7 vCPU-hours."]}}